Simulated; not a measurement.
{"formula": "Ba4PI3", "space_group": "Cmmm", "property": "band gap", "method": {"name": "HSE06, without phonons or spin–orbit coupling, but for the values that name the coupling", "program": "dft", "known_error": "In our tests HSE06 closed several narrow gaps, of up to 0.3 eV, and an optical one of 0.75 eV. A zero can also be false where the real crystal has a lower symmetry."}, "notes": ["The calculation keeps the crystal's symmetry, so it could miss a gap that needs orbitals or charges to order, or atoms to pair."], "structure": {"cell": {"a": 9.902, "b": 13.742, "c": 4.762}, "sites": [["Ba", "4g", 0.2864, 0, 0], ["Ba", "4j", 0, 0.2706, 0.5], ["P", "2c", 0.5, 0, 0.5], ["I", "2d", 0, 0, 0.5], ["I", "4e", 0.25, 0.25, 0]], "relaxed_in": "r²SCAN+rVV10", "starting_structure": "a calculated one from the Alexandria database"}, "values": {"band_gap_eV": 0.0, "band_gap_with_spin_orbit_eV": 0.0}, "ground_state": {"method": "r²SCAN+rVV10", "program": "dft", "energy_above_hull_meV_per_atom": 1, "band_gap_eV": 0.0, "band_gap_with_spin_orbit_eV": 0.0, "magnetic_order": "none"}, "notes_on_the_results": {"notes": ["When HSE06 is made self-consistent with spin–orbit coupling, there is still no gap."]}, "run_times": {"this_property": ["HSE06 single point with band energies (8 atoms, 54 k-points, bands at 4 k-points): 18 s on 16 vCPUs (AMD EPYC).", "r²SCAN+SOC single point with band energies (8 atoms, 105 k-points, with a search for the band edges over many further k-points): 15 s on 16 vCPUs (AMD EPYC).", "HSE06+SOC single point with band energies (8 atoms, 54 k-points, bands at 1 k-point): 66 s on 32 vCPUs (AMD EPYC).", "r²SCAN single point, 2 runs (8 atoms): 6 s (32 k-points) and 25 s (288 k-points) on 4 vCPUs.", "r²SCAN single point with band energies (8 atoms, 128 k-points, bands at 136 k-points): 12 s on 16 vCPUs (Intel Xeon).", "Together these used 49 vCPU-minutes."]}}